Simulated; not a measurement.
{"property": "hyperfine couplings of a paramagnetic defect, as ESR and ENDOR would see them", "host": "SiGe, ordered as zinc blende (the real alloy is random)", "formula": "SiGe", "defect": "B on a site of Si next to a vacancy of Si", "symbol": "B_Si–v_Si", "charge": -1, "spin_S": "1", "method": "Every coupling is calculated by DFT, and not measured, in the plane-wave PAW program VASP 6.6.1 (a patched build), with the tensors as in Szász, Hornos, Marsman and Gali (Phys. Rev. B 88, 075202). Each is under its method's name: the screened hybrid HSE06; DD-PBE0, an unscreened hybrid with a share of 1/ε∞ = 0.081 of exact exchange (with ε∞ from HSE06 in our DFT code); the meta-GGA r²SCAN; or the GGA PBEsol. With less exact exchange a trapped carrier tends to spread further. The cell has 216 sites, on r²SCAN's lattice from our DFT code, with the Γ point alone, a cutoff of 400 eV and the PAW files B, Ge_GW and Si_GW. The starting structure and the spin came from an earlier search over sites, shapes and spins, in r²SCAN and HSE06 in our DFT code. HSE06 relaxed it at that spin, aiming at forces under 0.05 eV/Å. Each method was then made self-consistent at that one structure and spin, from HSE06's orbitals. To show the one k-point's error, which is probably smaller in the hybrids, PBEsol was also run on a 2×2×2 Monkhorst–Pack mesh. The contact term includes VASP's perturbative term for the core's polarisation at B, which VASP finds with a GGA's potential in every method. It leaves out the frozen core's polarisation at Ge and Si. No quadrupole coupling is given for Ge, as the field gradient there depends too much on the PAW file or on spin–orbit coupling. No zero-field splitting is given, since this method can't give one for spins on heavier atoms or on separate anions. The calculation is scalar-relativistic, with no spin–orbit coupling, and so has no g shift and no orbital term. It has no vibrations either. Nuclear spins, moments and abundances are from EasySpin's table, after Stone (IAEA INDC(NDS)-0658 and 0650).", "lab_check": "For nuclei other than transition-metal guests' own, the method passed its check against 73 measured couplings of 45 centres: HSE06's median error in a coupling's size was 7%, with 65 within 30%. DD-PBE0's was 7%, r²SCAN's 10% and PBEsol's 19%. HSE06's median error in 16 measured quadrupole couplings' sizes was 8%, and 58 of 71 centres had the point group of their source's model. Signs weren't checked, and many of the measured values were read from abstracts or from others' tables. Another 8 measured centres have no finished calculation.", "known_error": "In tests in HSE06 on a few centres, the largest coupling of the atom with the most spin changed by up to 7% in a cell twice as large (5 centres, in SiC, AlN, Si₃N₄ and HfO₂), by up to 3% with a higher cutoff and finer grids (9 centres), and by under 1% when relaxed further (10). In the first two of those tests, weaker couplings changed by up to 11% and 6%. All of those were at the Γ point. For five more centres in smaller cells of InGaZnO₄, In₂O₃ and ZnO, three of them at a mean-value point, the higher cutoff and finer grids changed none by over 4%. In narrower gaps the spin reaches further, and the errors are larger: for Se⁺ in Si, in PBEsol, 512 sites on a mesh changed the nearest Si's coupling by about 20%, and a weaker one by over a factor of two. Each PAW file was tested on a few small radicals or free ions, against all-electron X2C in PySCF in the same functional, with the coupling's operator by our own code. Each isotope below has VASP's error in a for the worst test with s-like spin, and for the worst with pure p or d spin, whose a comes from polarisation alone, where there was such a test. Those errors are percentages of the all-electron HSE06 value, and a positive one lies on the side away from zero. With p or d spin, much of r²SCAN's and PBEsol's difference from HSE06 in a is this error in the core's treatment, so b and the atoms' spins compare the functionals more fairly. The field gradients weren't tested in that way. Quadrupole couplings of B, Zn, Ga, Ge and In may be somewhat off. Searching 61 defects again, with three times the random moves, found a lower state at 7 of their 183 stable charges (4%).", "definitions": "Couplings are for H = S·A·I, with the state's whole spin S, and include the sign of the isotope's magnetic moment. The isotropic part a is the contact term. The axial part b is half of the dipolar principal value of largest size, so an axial tensor has a + 2b along its axis and a − b across it. At g = 2, 28.0 MHz splits a line by 1 mT. Vzz is the electric field gradient's principal value of largest size, and η is |Vxx − Vyy|/|Vzz|. In the methods other than HSE06, b and Vzz are from the principal values whose axes lie nearest to HSE06's. An atom's spin is the net spin, in electrons, of all the space that is nearer to it than to any other atom, so a vacancy's is shared among its neighbours. The parts by angular momentum are those within its PAW sphere, which misses much of a diffuse orbital and can take in some of a neighbour's. Places are in Å from the defect's middle. They and the axes are in the Cartesian frame of the primitive cell below. A small v is a vacancy.", "notes": ["Another state, with S = 0, was relaxed too, and in HSE06 lies 0.12 eV above this one.", "In PBEsol on the mesh a level is partly filled, or a filled one lies above an empty one, so there the state isn't a gapped ground state at this spin."], "structure_in_HSE06": {"in_words": "One B lies on a 4-fold site of Si, with 4 Ge at 2.08 to 2.19 Å. A 4-fold site of Si is empty, 3.94 Å from the B.", "atoms_as_element_x_y_z_spin": ["B -1.39 1.39 -0.03 0.01", "Ge -0.30 0.30 1.37 -0.02", "Ge -0.13 2.63 -1.23 0.00", "Ge -2.63 0.13 -1.23 0.00", "Ge 0.13 -2.64 -1.21 0.33", "Ge 2.64 -0.13 -1.21 0.33", "Ge 2.67 -2.67 1.26 0.34", "Ge -2.63 2.63 1.29 0.00"]}, "spin_on_all_atoms_by_element": {"HSE06": {"B": 0.01, "Ge": 1.35, "Si": 0.64}, "DD-PBE0": {"B": 0.01, "Ge": 1.28, "Si": 0.71}, "r²SCAN": {"B": 0.01, "Ge": 1.32, "Si": 0.67}, "PBEsol": {"B": 0.01, "Ge": 1.22, "Si": 0.77}, "PBEsol on the mesh": {"B": 0.01, "Ge": 1.27, "Si": 0.73}}, "isotopes": {"¹¹B": {"I": "3/2", "γ/2π_MHz/T": 13.663, "Q_barn": 0.04059, "natural_abundance_percent": 80.1, "tests_on_radicals": {"with s-like spin": {"all_electron_a_in_HSE06_MHz": 375, "VASP's_error_percent": {"HSE06": 1, "r²SCAN": 2, "PBEsol": 4}}, "with pure p spin": {"all_electron_a_in_HSE06_MHz": -22.0, "VASP's_error_percent": {"HSE06": 99, "r²SCAN": -81, "PBEsol": 5}}, "VASP's_error_in_b_in_HSE06_percent": 2}}, "⁷³Ge": {"I": "9/2", "γ/2π_MHz/T": -1.49, "Q_barn": -0.19, "natural_abundance_percent": 7.73, "tests_on_radicals": {"with s-like spin": {"all_electron_a_in_HSE06_MHz": -209, "VASP's_error_percent": {"HSE06": 1, "r²SCAN": -2, "PBEsol": 1}}, "with pure p spin": {"all_electron_a_in_HSE06_MHz": -60.2, "VASP's_error_percent": {"HSE06": -3, "r²SCAN": -14, "PBEsol": 0}}, "VASP's_error_in_b_in_HSE06_percent": 1}}, "²⁹Si": {"I": "1/2", "γ/2π_MHz/T": -8.465, "natural_abundance_percent": 4.6832, "tests_on_radicals": {"with s-like spin": {"all_electron_a_in_HSE06_MHz": -416, "VASP's_error_percent": {"HSE06": 1, "r²SCAN": -5, "PBEsol": 2}}, "with pure p spin": {"all_electron_a_in_HSE06_MHz": -145, "VASP's_error_percent": {"HSE06": 3, "r²SCAN": -15, "PBEsol": 8}}, "VASP's_error_in_b_in_HSE06_percent": -1}}}, "about_the_shells": "No symmetry was imposed on the runs. The approximate point group has those of the crystal's operations that keep the nearby atoms within 0.07 Å (0.2 Å in a flexible network, if its bonds match), and the main spins and their couplings within 15%, in HSE06 or on a mesh if one was run. Spins and tensors are averaged over it, since the supercell and its k-point often have less symmetry than the defect. Where they split like nuclei by more than that, the group found is too low. A shell is the nuclei of one element that lie about as far from the defect's middle and whose principal values match within about 5% of the largest, by symmetry or by chance. Its values are their mean, and its place, neighbours and axis are those of one of them. Only the defect's own atoms, those with the most spin and the most strongly coupled are given, and none that lies nearly as close to the defect's image in the next cell. The values are for one frozen structure, whose spin can be gathered on fewer atoms than ESR finds. A real centre that hops or tunnels between like distortions shows their average, and one on another of the host's sites may differ.", "approximate_point_group": "Cs", "shells": [{"nucleus": "¹¹B", "count": 1, "role": "the defect's own", "place_Å": "-1.39 1.39 -0.03", "from_the_nearest_atom_with_the_most_spin_Å": 5.89, "neighbours": "4 Ge at 2.08 to 2.19 Å", "spin_on_each_atom": {"HSE06": 0.007, "DD-PBE0": 0.008, "r²SCAN": 0.009, "PBEsol": 0.01, "PBEsol on the mesh": 0.008}, "spin_in_its_sphere_in_HSE06": {"p": 0.004}, "isotropic_a_MHz": {"HSE06": 0.47, "DD-PBE0": 0.42, "r²SCAN": 1.01, "PBEsol": 0.4, "PBEsol on the mesh": 0.93}, "core's_part_of_a_in_HSE06_MHz": -0.39, "axial_b_MHz": {"HSE06": 0.33, "DD-PBE0": 0.37, "r²SCAN": 0.38, "PBEsol": 0.38, "PBEsol on the mesh": 0.33}, "principal_values_in_HSE06_MHz": [1.13, 0.14, 0.13], "axis_of_b_in_HSE06": "-0.68 0.68 -0.25", "quadrupole_coupling_eQVzz/h_MHz": {"HSE06": 0.55, "DD-PBE0": 0.52, "r²SCAN": 0.54, "PBEsol": 0.49, "PBEsol on the mesh": 0.47}, "η_in_HSE06": 0.39}, {"nucleus": "⁷³Ge", "count": 1, "role": "the one with the most spin in HSE06", "place_Å": "2.67 -2.67 1.26", "neighbours": "3 Si at 2.42 Å", "spin_on_each_atom": {"HSE06": 0.337, "DD-PBE0": 0.293, "r²SCAN": 0.311, "PBEsol": 0.245, "PBEsol on the mesh": 0.271}, "spin_in_its_sphere_in_HSE06": {"s": 0.061, "p": 0.141, "d": 0.001}, "isotropic_a_MHz": {"HSE06": -110, "DD-PBE0": -96.7, "r²SCAN": -102, "PBEsol": -84.9, "PBEsol on the mesh": -88.1}, "axial_b_MHz": {"HSE06": -7.37, "DD-PBE0": -6.27, "r²SCAN": -6.92, "PBEsol": -5.0, "PBEsol on the mesh": -5.63}, "principal_values_in_HSE06_MHz": [-125, -103, -103], "axis_of_b_in_HSE06": "0.58 -0.58 0.58"}, {"nucleus": "⁷³Ge", "count": 2, "place_Å": "2.64 -0.13 -1.21", "from_the_nearest_atom_with_the_most_spin_Å": 3.54, "neighbours": "3 Si at 2.42 to 2.43 Å", "spin_on_each_atom": {"HSE06": 0.33, "DD-PBE0": 0.285, "r²SCAN": 0.306, "PBEsol": 0.24, "PBEsol on the mesh": 0.259}, "spin_in_its_sphere_in_HSE06": {"s": 0.057, "p": 0.14, "d": 0.001}, "isotropic_a_MHz": {"HSE06": -102, "DD-PBE0": -89.2, "r²SCAN": -95.0, "PBEsol": -78.6, "PBEsol on the mesh": -78.5}, "axial_b_MHz": {"HSE06": -7.27, "DD-PBE0": -6.15, "r²SCAN": -6.87, "PBEsol": -4.95, "PBEsol on the mesh": -5.42}, "principal_values_in_HSE06_MHz": [-117, -95.3, -94.9], "axis_of_b_in_HSE06": "0.54 0.61 -0.58"}, {"nucleus": "²⁹Si", "count": 2, "place_Å": "1.36 1.34 -2.65", "from_the_nearest_atom_with_the_most_spin_Å": 5.74, "neighbours": "4 Ge at 2.40 to 2.43 Å", "spin_on_each_atom": {"HSE06": 0.059, "DD-PBE0": 0.058, "r²SCAN": 0.057, "PBEsol": 0.055, "PBEsol on the mesh": 0.056}, "spin_in_its_sphere_in_HSE06": {"s": 0.003, "p": 0.017, "d": 0.003}, "isotropic_a_MHz": {"HSE06": -13.4, "DD-PBE0": -12.2, "r²SCAN": -15.5, "PBEsol": -11.1, "PBEsol on the mesh": -15.7}, "axial_b_MHz": {"HSE06": -3.18, "DD-PBE0": -3.11, "r²SCAN": -3.13, "PBEsol": -2.87, "PBEsol on the mesh": -2.68}, "principal_values_in_HSE06_MHz": [-19.8, -10.7, -9.8], "axis_of_b_in_HSE06": "-0.53 0.63 -0.57"}, {"nucleus": "²⁹Si", "count": 2, "place_Å": "1.42 -4.12 2.74", "from_the_nearest_atom_with_the_most_spin_Å": 2.42, "neighbours": "4 Ge at 2.40 to 2.42 Å", "spin_on_each_atom": {"HSE06": 0.057, "DD-PBE0": 0.057, "r²SCAN": 0.056, "PBEsol": 0.054, "PBEsol on the mesh": 0.054}, "spin_in_its_sphere_in_HSE06": {"s": 0.003, "p": 0.016, "d": 0.003}, "isotropic_a_MHz": {"HSE06": -13.7, "DD-PBE0": -12.6, "r²SCAN": -15.5, "PBEsol": -11.5, "PBEsol on the mesh": -16.8}, "axial_b_MHz": {"HSE06": -3.0, "DD-PBE0": -2.92, "r²SCAN": -2.94, "PBEsol": -2.71, "PBEsol on the mesh": -2.44}, "principal_values_in_HSE06_MHz": [-19.7, -11.2, -10.2], "axis_of_b_in_HSE06": "-0.52 -0.60 0.61"}, {"nucleus": "²⁹Si", "count": 2, "place_Å": "-1.34 -4.13 0.01", "from_the_nearest_atom_with_the_most_spin_Å": 4.44, "neighbours": "4 Ge at 2.40 to 2.42 Å", "spin_on_each_atom": {"HSE06": 0.057, "DD-PBE0": 0.057, "r²SCAN": 0.055, "PBEsol": 0.054, "PBEsol on the mesh": 0.055}, "spin_in_its_sphere_in_HSE06": {"s": 0.003, "p": 0.016, "d": 0.003}, "isotropic_a_MHz": {"HSE06": -13.2, "DD-PBE0": -12.3, "r²SCAN": -15.0, "PBEsol": -11.4, "PBEsol on the mesh": -16.2}, "axial_b_MHz": {"HSE06": -3.02, "DD-PBE0": -2.94, "r²SCAN": -2.96, "PBEsol": -2.73, "PBEsol on the mesh": -2.54}, "principal_values_in_HSE06_MHz": [-19.3, -10.7, -9.69], "axis_of_b_in_HSE06": "0.61 0.61 -0.50"}, {"nucleus": "²⁹Si", "count": 2, "place_Å": "1.39 4.14 -5.50", "from_the_nearest_atom_with_the_most_spin_Å": 9.67, "neighbours": "4 Ge at 2.40 to 2.41 Å", "spin_on_each_atom": {"HSE06": 0.018, "DD-PBE0": 0.019, "r²SCAN": 0.019, "PBEsol": 0.018, "PBEsol on the mesh": 0.02}, "spin_in_its_sphere_in_HSE06": {"s": 0.001, "p": 0.007}, "isotropic_a_MHz": {"HSE06": -5.43, "DD-PBE0": -5.41, "r²SCAN": -6.83, "PBEsol": -5.73, "PBEsol on the mesh": -8.68}, "axial_b_MHz": {"HSE06": -1.16, "DD-PBE0": -1.2, "r²SCAN": -1.21, "PBEsol": -1.11, "PBEsol on the mesh": -0.94}, "principal_values_in_HSE06_MHz": [-7.75, -4.34, -4.2], "axis_of_b_in_HSE06": "-0.42 0.64 -0.64"}, {"nucleus": "²⁹Si", "count": 2, "place_Å": "1.40 -6.93 5.56", "from_the_nearest_atom_with_the_most_spin_Å": 6.19, "neighbours": "4 Ge at 2.40 to 2.41 Å", "spin_on_each_atom": {"HSE06": 0.017, "DD-PBE0": 0.018, "r²SCAN": 0.018, "PBEsol": 0.018, "PBEsol on the mesh": 0.019}, "spin_in_its_sphere_in_HSE06": {"s": 0.001, "p": 0.007}, "isotropic_a_MHz": {"HSE06": -5.27, "DD-PBE0": -5.37, "r²SCAN": -6.68, "PBEsol": -5.76, "PBEsol on the mesh": -8.45}, "axial_b_MHz": {"HSE06": -1.12, "DD-PBE0": -1.16, "r²SCAN": -1.17, "PBEsol": -1.07, "PBEsol on the mesh": -0.93}, "principal_values_in_HSE06_MHz": [-7.51, -4.23, -4.07], "axis_of_b_in_HSE06": "0.41 0.65 -0.64"}], "agreement_between_methods": {"about": "Each is against HSE06. The overlap is 1 − Σ|s − s′|/Σ(|s| + |s′|) over all atoms, and is 1 where their spins are the same. The counts and the mean are over the shells above that have a principal value of 5 MHz or more in HSE06, and the mean is of the changes' sizes, in the principal value whose axis lies nearest to that of HSE06's largest.", "DD-PBE0": {"overlap_of_the_atoms'_spins": 0.93, "shells_with_the_same_sign_of_a": "7 of 7", "same_strongest_shell": true, "mean_change_in_the_largest_principal_value_percent": 7}, "r²SCAN": {"overlap_of_the_atoms'_spins": 0.96, "shells_with_the_same_sign_of_a": "7 of 7", "same_strongest_shell": true, "mean_change_in_the_largest_principal_value_percent": 12}, "PBEsol": {"overlap_of_the_atoms'_spins": 0.85, "shells_with_the_same_sign_of_a": "7 of 7", "same_strongest_shell": true, "mean_change_in_the_largest_principal_value_percent": 14}}, "host_crystal": {"space_group": "F-43m", "primitive_cell_Å": ["2.7734 -2.7734 0.0000", "-2.7734 0.0000 -2.7734", "2.7734 2.7734 0.0000"], "supercell_matrix": [[3, 6, 3], [3, 0, 3], [3, 0, -3]], "nearest_image_Å": 16.6}, "run_times": ["a rough start in PBEsol or PBEsol+U, an HSE06 relaxation, and the couplings in HSE06 and then in the three other methods, and in PBEsol on a mesh, in VASP (215 atoms): 5,946 s on 32 vCPUs (Intel Xeon).", "a rough start in PBEsol or PBEsol+U and an HSE06 relaxation of the other state, in VASP (215 atoms): 4,816 s on 32 vCPUs (AMD EPYC)."]}